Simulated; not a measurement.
{"formula": "Mg2Zn3", "space_group": "Cmce", "property": "optical response and colour of a metal", "method": {"name": "r²SCAN", "program": "dft", "known_error": "In our tests on 21 metals, its reflectance near 633 nm missed the measured one by 4 percentage points in the median, but by 19 to 28 in copper, TiN and AuAl₂, and in an earlier test by 38 in VN."}, "notes": ["The spectrum is that of independent particles, without local fields or spin–orbit coupling. The free electrons' damping isn't calculated, but taken as 0.1 eV. The transitions between bands are smeared by 0.1 eV, and their lifetimes, which would smooth peaks and dips, are left out.", "A reflectance is a flat surface's at normal incidence, and the colour is that of its mirror reflection in daylight. They and ε are means over polarisations. The film is free-standing and has that mean ε, and the sunlight is AM1.5G. The sphere is far smaller than the wavelength, and a value for a range is a mean over photon energy.", "The lowest plasmon is taken as the first energy at which ε₁ rises through zero with an ε₂ under 2, or under 5 if that zero is sharp. The strongest peak of energy loss can lie far higher. Over 8 eV ε₁ often grazes zero, so the plasmon can be many eV wide, and another zero could have counted. Its energy hasn't been tested against measurement."], "structure": {"cell": {"a": 5.112, "b": 9.22, "c": 7.436}, "sites": [["Mg", "8f", 0, 0.1489, 0.4024], ["Zn", "4a", 0, 0, 0], ["Zn", "8e", 0.25, 0.39, 0.25]], "relaxed_in": "r²SCAN", "starting_structure": "a calculated one from the Alexandria database"}, "values": {"unscreened_plasma_energy_of_free_electrons_eV": 5.25, "least_unscreened_plasma_energy_over_polarisations_eV": 4.23, "polarisation_of_plasmon_and_onset": "along a", "lowest_plasmon_eV": 11.54, "interband_onset_eV": null, "reflectance_percent": {"450 nm": 77, "550 nm": 79, "633 nm": 78, "650 nm": 77}, "permittivity_at_633_nm": {"ε1": -28, "ε2": 33}, "interband_ε2": {"0.5 eV": 86, "0.75 eV": 75, "1 eV": 62, "1.25 eV": 59, "1.5 eV": 45, "2 eV": 31, "3 eV": 10, "5 eV": 2.1}, "plasmonic_quality_−ε1/ε2_at_633_nm": 0.84, "colour_CIELAB": {"L*": 91, "a*": -1, "b*": 1, "C*": 1}, "sunlight_absorbed_by_an_opaque_piece_percent": 24, "daylight_through_a_10_nm_film_percent": 13, "width_of_hyperbolic_range_eV": 0.0, "absorption_of_a_small_sphere_in_water_um2_per_um3": {"400 to 700 nm": 8.1, "700 to 1350 nm": 2.5}, "mean_interband_ε2_from_800_to_2500_nm": 64}, "ground_state": {"method": "r²SCAN", "program": "dft", "energy_above_hull_meV_per_atom": 49, "magnetic_order": "none"}, "notes_on_the_results": {"notes": ["The free electrons' plasma energy is 5.25 eV (6.2 along a, 5.2 along b and 4.2 along c). The plasmon is given for light polarised along a, where the crystal conducts best. With the transitions between bands, the lowest plasmon lies at 11.54 eV, where that polarisation's ε₁ rises through zero and ε₂, with the free electrons' part, is 0.37.", "For light polarised along a, the ε₂ of the transitions between bands is already over 1 at 0.3 eV, the lowest energy that is looked at, so no onset is given. A clear window, in which it stays under 1 just above the plasmon, is looked for only where the plasmon lies under 5 eV.", "At 633 nm, depending on the polarisation, it reflects 82% along a, 73% along b and 78% along c, a contrast of 9 points.", "The absorption of a small sphere of it in water has no strong, clear peak between 0.5 and 5 eV, but rises to 120 μm² per μm³ by 5 eV. The sphere's plasmon needs ε₁ near −3.5 and a small ε₂.", "From 0.93 eV to 1.13 eV, ε₁ is negative for one polarisation and positive for another, and that is the widest of several such stretches. But to count as hyperbolic it has to be larger in size than ε₂ in both, and no such range is 0.05 eV wide. Within that stretch it comes nearest at 1.01 eV, where ε is −4.3 + 85i along a, 7.1 + 49i along b and −25 + 60i along c."]}, "run_times": {"this_property": ["r²SCAN single point with independent-particle optics (10 atoms, 400 k-points, 200-point k-mesh for the optics, 110 bands, k·p interpolation between the k-points): 1.7 min on 4 vCPUs (AMD EPYC)."]}}